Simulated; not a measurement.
{"formula": "Ge(SO3)2", "space_group": "P2_1/c", "property": "doping limits", "method": {"name": "r²SCAN supercells of the charged native defects, at one k-point, corrected for their size, and set against HSE06's band edges", "program": "VASP 6.6.1, with our DFT code for the band edges and the permittivity, and pydefect 0.10.1 for the correction", "known_error": "Where two crystals' limits differed by 0.75 eV or more, the one with the lower value had reached the higher measured carrier density in 26 of 26 p-type pairs, mostly against three oxides, and 36 of 47 n-type ones, and in wide gaps the limits can be too hopeful by 0.7 eV or more."}, "notes": ["The limits are from vacancies of Ge, S and O; the vacancy of a whole SO₃ ion; interstitial Ge, S and O; the antisites O on S, O on Ge, S on O, Ge on O and Ge on S. Net charges are in brackets, with any spin. With its electrons paired, each is taken at its usual charges, or, if it has none, at growing charges of both signs, up to one that is too great for it, and beyond 4 only as far as its ions' full charges lead. Unpaired electrons are tried where one of those states has a level for them. A listed state needn't be the defect's stable one anywhere in the gap, and at a high charge may include carriers that the host traps beside it. No molecular ion was calculated as an interstitial. The supercell has 72 atoms, and its images lie 9.8 Å apart. There, at one mean-value k-point, away from Γ, VASP relaxed 129 defect structures with PBEsol, and then, with r²SCAN, each defect's best at each charge that it held. A relaxation stops, often at its first step in the second functional, once it is predicted to gain under 4 meV more in the first or 8 meV in the second, and that gain is counted. One that runs out of steps may have up to 50 meV left. The size correction (after Kumagai and Oba) uses a static permittivity of 6.0 to 8.7 by axis.", "A limit is the Fermi level at which the first of these native defects costs nothing, and says nothing of whether a dopant dissolves or is shallow.", "The remaining notes are on the crystal's structure and ground state.", "The gap in r²SCAN is typically 20 to 30% too narrow, by our tests."], "caution": "Some of these results are doubtful; see the notes after them.", "values": {"host_band_gap_eV": 5.07, "p_type_limit_above_valence_band_eV": 0.77, "n_type_limit_below_conduction_band_eV": 0.64, "growth_for_these_limits": "the only one that competing phases leave", "are_only_lower_bounds": true}, "structure": {"cell": {"a": 4.907, "b": 6.643, "c": 8.67, "beta": 123.88}, "sites": [["Ge", "2a", 0, 0, 0], ["S", "4e", 0.32, 0.1866, 0.8086], ["O", "4e", 0.206, 0.0934, 0.2457], ["O", "4e", 0.2771, 0.1717, 0.9733], ["O", "4e", 0.3035, 0.7152, 0.5857]], "relaxed_in": "r²SCAN", "starting_structure": "a guess, made by putting other elements into another crystal's structure, and relaxing or resizing it with learned potentials"}, "ground_state": {"method": "r²SCAN", "program": "our DFT code", "energy_above_hull_meV_per_atom": 32, "magnetic_order": "none"}, "notes_on_the_results": {"notes": ["Aligned by the mean electrostatic potential, HSE06's valence-band top lies 0.72 eV below r²SCAN's, and its conduction-band bottom 0.35 eV above r²SCAN's, whose gap is 4.00 eV with the supercell's settings. The chemical potentials are bounded by the crystal's competing phases, calculated in our DFT code with r²SCAN at 0 K, and by O₂ at 1000 K and 1 bar, with free energies from CODATA and the NIST-JANAF tables. Any lower form of its own formula is ignored. These energies put the crystal 32 meV per atom above its competing phases of other formulas, so it is taken as level with them, which narrows the chemical potentials' range or fixes them.", "p-type limit: 0.77 eV, counted from the valence-band top into the gap. With the Fermi level there, the O vacancy (2+) costs nothing. This is with chemical potentials, counted from the elements at 0 K, of −2.19 eV for Ge, 0.00 eV for S and −1.63 eV for O, in equilibrium with elemental S, solid GeO₂ from the Materials Project and solid Ge(SO₄)₂ from our own calculations. The limit depends on how stable solid Ge(SO₄)₂ really is, for which only a predicted structure was used.", "In that growth, with the Fermi level at the valence-band top, the formation energies, in the order in which the donors would pin it, are −1.54 eV for the O vacancy (2+), −1.35 eV for interstitial Ge (2+), −1.34 eV for the SO₃ vacancy (2+), −1.56 eV for interstitial Ge (3+, spin 1/2), −1.51 eV for Ge on O (3+, spin 1/2), −1.88 eV for interstitial S (4+), −1.87 eV for Ge on O (4+), −1.24 eV for S on O (3+, spin 1/2), −0.39 eV for the O vacancy (+, spin 1/2), −1.53 eV for S on O (4+), −1.90 eV for Ge on O (5+, spin 1/2), −0.69 eV for S on O (2+), −1.03 eV for interstitial S (3+, spin 1/2), −1.26 eV for interstitial Ge (4+), −1.21 eV for Ge on O (6+), 0.12 eV for Ge on O (2+), 0.34 eV for S on O (+, spin 1/2), 1.37 eV for the SO₃ vacancy (+, spin 1/2), 4.97 eV for O on Ge (3+, spin 1/2), 3.33 eV for Ge on O (+, spin 1/2), 6.77 eV for O on Ge (2+, spin 1) and 7.96 eV for O on Ge (+, spin 3/2). Where a defect costs more at a greater charge, by these energies it never takes that charge with the Fermi level in the gap. For O on Ge (4+) there is only a rough estimate from PBEsol, by which it would pin the Fermi level later. Around the O vacancy (2+), its nearest S (at first 1.56 Å away) moves about 0.7 Å outwards, and its nearest Ge (at first 1.89 Å away) moves about 0.25 Å outwards.", "n-type limit: 0.64 eV, counted from the conduction-band bottom into the gap. With the Fermi level there, the Ge vacancy (4−) costs nothing. This is in the same growth. The limit depends on how stable solid Ge(SO₄)₂ really is, for which only a predicted structure was used.", "In that growth, with the Fermi level at the conduction-band bottom, the formation energies, in the order in which the acceptors would pin it, are −2.54 eV for the Ge vacancy (4−), −1.09 eV for the Ge vacancy (3−, spin 1/2), −0.55 eV for S on O (4−), −0.22 eV for S on O (3−, spin 1/2), −0.02 eV for Ge on S (2−), 0.38 eV for interstitial O (2−), 1.32 eV for O on Ge (6−), 0.68 eV for S on O (2−), 1.67 eV for O on Ge (4−), 1.79 eV for the S vacancy (4−), 2.34 eV for O on S (5−, spin 1/2), 0.56 eV for Ge on S (−, spin 1/2), 2.13 eV for O on Ge (3−, spin 1/2), 2.44 eV for the S vacancy (3−, spin 1/2), 3.44 eV for O on S (4−), 1.10 eV for interstitial O (−, spin 1/2), 4.49 eV for Ge on O (4−), 3.69 eV for Ge on O (3−, spin 1/2), 1.30 eV for S on O (−, spin 1/2), 4.44 eV for O on S (3−, spin 1/2), 3.58 eV for Ge on O (2−), 3.96 eV for O on Ge (2−, spin 1), 4.59 eV for O on S (2−), 5.90 eV for O on S (−, spin 1/2) and 6.72 eV for O on Ge (−, spin 1/2). Where a defect costs more at a greater charge, by these energies it never takes that charge with the Fermi level in the gap. For O on S (6−), a lower form of O on Ge (6−) and a lower form of Ge on O (4−) there is only a rough estimate from PBEsol, by which each would pin the Fermi level later. Around the Ge vacancy (4−), its 6 nearest O (at first 1.89 Å away) move about 0.35 Å outwards.", "HSE06 often falls short in a gap this wide. DD-RSH-CAM, a hybrid whose exact exchange follows the crystal's screening in r²SCAN, puts the band edges 7.3 eV apart, by our DFT code and without spin–orbit coupling. In oxides that is often 0.5 eV or more too wide. With its edges in place of HSE06's, the same defects would give a p-type limit of 2.09 eV and an n-type limit of 1.52 eV. That can't be trusted across so large a difference, but the limits from HSE06 are probably too hopeful.", "O on S (2+), O on S (+), S on O (6+) and S on O (5+) are left out, since each doesn't hold that charge here, and takes electrons from the valence band or from distant atoms. O on Ge (5−) and Ge on O (−) are left out, since each doesn't hold that charge here, and gives electrons to the conduction band or to distant atoms. Whether a defect holds a charge was tested only in PBEsol or r²SCAN, so a state that is left out might be held with the Fermi level between r²SCAN's band edge and HSE06's.", "A self-trapped hole in the perfect crystal, which isn't counted here, costs nothing with the Fermi level 1.32 eV above the valence-band top, so by this method it pins the Fermi level there first."]}, "run_times": {"this_property": ["Our DFT code, r²SCAN single point (18 atoms, 48 k-points): 13 s on 4 vCPUs (Intel Xeon).", "Our DFT code, HSE06 single point with band energies (18 atoms, 24 k-points, bands at 1 k-point): 39 s on 16 vCPUs (AMD EPYC).", "Our DFT code, r²SCAN single point with band energies (18 atoms, 72 k-points, bands at 4 k-points): 13 s on 4 vCPUs (AMD EPYC).", "Our DFT code, r²SCAN DFPT Γ-point phonons, permittivity and Born charges with their ground state (18 atoms, 48 k-points, further k-points of its own for the field's response): 35 s on 16 vCPUs (AMD EPYC).", "pydefect, finite-size charge corrections, 180 runs: 2 to 4 s each on 4 vCPUs, summing to 8.2 min.", "Our DFT code, r²SCAN DFPT permittivity and Born charges with their ground state (18 atoms, 48 k-points, further k-points of its own for the field's response): 20 s on 16 vCPUs (Intel Xeon).", "Our DFT code, RPA@r²SCAN dielectric matrix at one q-point with its ground state (18 atoms, 2 k-points, 979 empty bands, 150 eV screening cutoff): 15 s on 16 vCPUs (AMD EPYC).", "Our DFT code, DD-RSH-CAM single point (18 atoms, 24 k-points): 38 s on 16 vCPUs (AMD EPYC).", "Our DFT code, DD-RSH-CAM's screened stand-in single point with band energies (18 atoms, 24 k-points, bands at 1 k-point): 39 s on 16 vCPUs (AMD EPYC).", "Its runs, timed or not, include those on the perfect crystal, and any on an element, but not those behind its hull of competing phases."]}}